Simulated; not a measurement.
{"formula": "BaSr2MgSi2O8", "space_group": "P-3m1", "property": "point defect", "of": {"defect": "Al on Si's site"}, "method": {"name": "DD-RSH-CAM supercell at one k-point, with the atoms held where r²SCAN left them after a search in PBEsol, and corrected for its size", "program": "VASP 6.6.1, with our DFT code for the band gap and the permittivities, and pydefect 0.10.1 for the correction", "known_error": "Four deep acceptors' levels were 0.4 to 1.2 eV deeper than measured."}, "notes": ["Charges from +3 to −1 were calculated, in a supercell of 84 atoms whose images lie 9.5 Å apart. There, at one mean-value k-point, away from Γ, VASP relaxed 19 defect structures with PBEsol, and then, with r²SCAN, the best at each charge that the defect held. A relaxation stops, often at its first step in the second functional, once it is predicted to gain under 4 meV more in the first or 8 meV in the second, and that gain is counted. One that runs out of steps may have up to 50 meV left. The size correction (after Kumagai and Oba) uses a static permittivity of 9.8 to 18.4 by axis.", "This Al has no valence electron left to give once the defect's charge is −1, so at +1 the further holes are on the host's atoms. Only the nearest neighbours are listed, so longer bonds may be left out.", "The remaining notes are on the crystal's structure and ground state.", "The gap in r²SCAN is typically 20 to 30% too narrow, by our tests."], "caution": "Some of these results are doubtful; see the notes after them.", "structure": {"cell": {"a": 5.495, "c": 7.02}, "sites": [["Ba", "1a", 0, 0, 0], ["Sr", "2d", "1/3", "2/3", 0.3381], ["Mg", "1b", 0, 0, 0.5], ["Si", "2d", "1/3", "2/3", 0.7706], ["O", "2d", "1/3", "2/3", 0.9988], ["O", "6i", 0.1751, 0.8249, 0.6771]], "relaxed_in": "r²SCAN", "starting_structure": "a calculated one from the Materials Project"}, "values": {"host_band_gap_eV": 8.55, "stable_charges": [2, 1, 0, -1], "transition_levels": [{"charges": "+2/+1", "above_valence_band_eV": 0.68, "below_conduction_band_eV": 7.88}, {"charges": "+1/0", "above_valence_band_eV": 1.45, "below_conduction_band_eV": 7.1}, {"charges": "0/-1", "above_valence_band_eV": 2.64, "below_conduction_band_eV": 5.91}]}, "ground_state": {"method": "r²SCAN", "program": "our DFT code", "energy_above_hull_meV_per_atom": 0, "magnetic_order": "none"}, "notes_on_the_results": {"notes": ["VASP then ran DD-RSH-CAM on five of the defect's structures and on the perfect cell, with the atoms held. Those are the states that were stable in r²SCAN or might become so, and the hybrid hasn't tested any other charge. The valence-band top is the perfect cell's highest level, moved by r²SCAN's step from its k-point to the true top, and the gap of 8.6 eV is DD-RSH-CAM's by our DFT code. DD-RSH-CAM's share of exact exchange falls from 100% at short range to 32% at long range, which is the inverse of the crystal's electronic permittivity, and is half way between at 0.3 Å.", "As the Fermi level rises through the gap, the defect's charge goes from +2 to +1, then 0, then −1. (+2/+1) lies 0.68 eV above the valence-band top and 7.88 eV below the conduction-band bottom. (+1/0) lies 1.45 eV above the valence-band top and 7.10 eV below the conduction-band bottom. (0/−1) lies 2.64 eV above the valence-band top and 5.91 eV below the conduction-band bottom.", "Counting from the valence-band top, the study from r²SCAN's energies, in HSE06's gap of 6.7 eV, has (+1/0) at 0.08 eV; (0/−1) at 1.17 eV. That puts (+1/0) 6.58 eV and (0/−1) 5.49 eV below HSE06's conduction-band bottom.", "At a charge of −1, it has 4 O at 1.71 to 1.75 Å, where Si had 4 O at 1.60 to 1.64 Å. At a charge of 0, with one unpaired electron and 84% of the atoms' spin on one O, it has 4 O at 1.74 Å, where Si had 4 O at 1.60 to 1.64 Å. At a charge of +1, it has 5 O at 1.72 to 2.04 Å, where Si had 4 O at 1.60 to 1.64 Å, and lies 0.7 Å off the site, and 2 O atoms have moved 0.9 Å off their sites, and two O have formed a bond of 1.53 Å. At a charge of +2, with one unpaired electron and 85% of the atoms' spin on two O, it has 5 O at 1.72 to 1.97 Å, where Si had 4 O at 1.60 to 1.64 Å, and lies 0.8 Å off the site, and 2 O atoms have moved 0.9 Å off their sites, and two O have formed a bond of 1.48 Å.", "In DD-RSH-CAM some of the charge is in a band at a charge of +3, so that state is left out.", "At a charge of +2, DD-RSH-CAM leaves a force of 4.2 eV/Å, net of any in the perfect cell, on an atom, so that state might gain up to some tenths of an eV by relaxing.", "In r²SCAN another spin lay about as low at a charge of +1. The hybrid wasn't run with that spin, so such a charge may be more stable than it seems here.", "In the study in r²SCAN, the last hole at a charge of +2 and +1 is bound hardly more deeply, if at all, than one that traps itself in the perfect crystal, which gains 0.92 eV with its self-interaction avoided. So it may belong or pass to the host, and those charges may not be stable. In our tests on nine oxides of Zn, Cd or main-group metals, DD-RSH-CAM's gap was always wider than the measured one, by 0.7 eV on average. So this gap may be too wide, and levels may lie nearer one edge or both than is given."]}, "run_times": {"this_property": ["Our DFT code, r²SCAN DFPT permittivity and Born charges with their ground state (14 atoms, 72 k-points, further k-points of its own for the field's response): 10 s on 16 vCPUs (AMD EPYC).", "Our DFT code, RPA@r²SCAN dielectric matrix at one q-point with its ground state (14 atoms, 9 k-points, 766 empty bands, 150 eV screening cutoff): 14 s on 16 vCPUs (AMD EPYC).", "Our DFT code, DD-RSH-CAM single point (14 atoms, 36 k-points): 18 s on 16 vCPUs (AMD EPYC).", "Our DFT code, r²SCAN single point (14 atoms, 72 k-points): 6 s on 4 vCPUs (AMD EPYC).", "Our DFT code, HSE06 single point (14 atoms, 36 k-points): 16 s on 16 vCPUs (AMD EPYC).", "Our DFT code, r²SCAN single point with band energies (14 atoms, 108 k-points, bands at 4 k-points): 10 s on 4 vCPUs (AMD EPYC).", "Our DFT code, r²SCAN DFPT Γ-point phonons, permittivity and Born charges with their ground state (14 atoms, 72 k-points, further k-points of its own for the field's response): 21 s on 16 vCPUs (AMD EPYC).", "pydefect, finite-size charge corrections, 25 runs: 2 to 4 s each on 4 vCPUs, summing to 65 s.", "Its runs, timed or not, include those on the perfect crystal, and the semilocal search for the defect's structures."]}}